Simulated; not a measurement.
{"formula": "SnSe", "space_group": "P2_1/m", "property": "lattice thermal conductivity", "of": {"temperature_K": 600}, "method": {"name": "the phonons' Boltzmann equation with three-phonon, four-phonon and isotope scattering, and wave-like tunnelling between branches, on forces from r²SCAN+rVV10", "program": "The DFT code, phono3py 4.13 and FourPhonon 1.3, with our own scripts for the force constants", "known_error": "In our tests near 300 K, some in PBEsol, crystals that were too anharmonic for this method or had imaginary modes came out at 0.3 to 4 times the measured value."}, "notes": ["Wavevectors q are in the reciprocal axes of the conventional cell.", "The values leave out spin–orbit coupling."], "caution": "Some of these results are doubtful; see the notes after them.", "structure": {"cell": {"a": 4.412, "b": 4.167, "c": 6.159, "beta": 108.83}, "sites": [["Sn", "2e", 0.208, 0.25, 0.2369], ["Se", "2e", 0.3439, 0.25, 0.7058]], "relaxed_in": "r²SCAN+rVV10", "starting_structure": "a calculated one from the Alexandria database"}, "values": {"conductivity_W_per_m_K": null}, "ground_state": {"method": "r²SCAN+rVV10", "program": "dft", "energy_above_hull_meV_per_atom": 16, "magnetic_order": "none"}, "notes_on_the_results": {"notes": ["The conductivity isn't settled, since in displacements as large as thermal motion's at 600 K the cubic forces are 34.4% of the harmonic ones, and we trust force constants of the lattice at rest only up to 30%. The fitted force constants give no imaginary phonon.", "Its phonons' widths are on average 10.3% of their frequencies, where we trust this perturbation theory only up to 8%. Much of the heat would pass by tunnelling between modes, which this method overestimates in a crystal of weakly bound layers, chains or molecules. The solution itself came to 0.67 W/(m K), as a mean over directions. That and the figures below may be far off, and count as no values. In our tests, crystals that were too anharmonic mostly came out at 0.4 to 0.9 times their measured conductivities, but CuI at 4 times. The force constants were fitted to the forces in 192 randomly displaced supercells, with Born charges found by perturbation theory with r²SCAN.", "By direction, the solution came to 0.61 W/(m K) along a, 0.97 along b and 0.46 along c, and its principal values are 0.42, 0.61 and 0.97. The lowest lies 6° from the normal to a and b. The lowest isn't settled, since much of it is tunnelling between modes, which this method overestimates across weakly bound layers or chains. The middle principal value, 0.61, may be too high, since 21% of it is tunnelling between modes, which this method overestimates across weakly bound chains or molecules.", "The heat capacity is 1.54 MJ/(m³ K). In displacements as large as classical thermal motion's, the cubic forces are 34% of the harmonic ones. The strongest bonds set that figure, which says little of a loosely held atom. Over all the modes, most of which carry little heat, the phonons' widths are on average 10.3% of their frequencies. Four-phonon collisions make 25% of the scattering of those that carry the heat.", "Half of the heat is carried by phonons below 42 cm⁻¹, and nine tenths below 127, in a spectrum that reaches 185. Half is carried by free paths of over 2.9 nm, in modes that hold 3.6% of the heat capacity. Half is carried by phonons that are faster than 1.6 km/s, and half by those that live longer than 2.0 ps. These medians follow whichever modes still carry the heat, so more scattering can raise them.", "By frequency, in steps of 20 cm⁻¹ from zero, the shares of the heat are 22, 26, 22, 10, 4, 4, 6 and 4%, with 1% above 160. By branch, counted from the lowest at each wavevector, the first 6 carry 22, 19, 20, 11, 10 and 2%, and the other 6 together 16%.", "These are the 8 modes with the largest shares of the heat on this mesh of 3,757 wavevectors, each with its number of equivalent wavevectors, its frequency, speed and lifetime, and their joint share: branch 3 at q = (0, 1/17, 0), ×2, 16 cm⁻¹, 3.3 km/s, 19 ps, 1.6%; branch 3 at q = (0, 0, 1/13), ×2, 14 cm⁻¹, 3.0 km/s, 21 ps, 1.3%; branch 1 at q = (0, 0, 1/13), ×2, 6 cm⁻¹, 1.9 km/s, 49 ps, 1.1%; branch 3 at q = (0, 1/17, 1/13), ×4, 19 cm⁻¹, 2.9 km/s, 9.9 ps, 1.0%; branch 2 at q = (0, 1/17, 1/13), ×4, 13 cm⁻¹, 2.4 km/s, 14 ps, 1.0%; branch 2 at q = (1/17, 1/17, −1/13), ×4, 13 cm⁻¹, 2.1 km/s, 18 ps, 0.9%; branch 3 at q = (1/17, 0, −1/13), ×2, 15 cm⁻¹, 2.9 km/s, 15 ps, 0.9%; branch 3 at q = (1/17, 1/17, 0), ×4, 24 cm⁻¹, 3.5 km/s, 5.3 ps, 0.8%. The modes nearest Γ also stand for the longer waves that the mesh misses, so their shares, and those of the lowest frequencies, depend on the mesh. The four-phonon rates are sampled at random, so the lifetime and share of a mode that is scattered mostly that way can be far off.", "It would be 30% higher without four-phonon scattering, the same with one isotope of each element, and 2% lower by relaxation times, which treat every collision as resisting the flow. Tunnelling between modes gives 20% of it, or 0.13 W/(m K), which is left out of the shares of the heat above. Our own correction for the longest sound waves, which phono3py's mesh samples poorly, gives 5% of the conductivity. In grains of 100 nm, whose walls scatter every phonon, it is 0.62 W/(m K), or 93% as much. That includes 0.14 W/(m K) of tunnelling, which was calculated again with the walls' scattering added to the modes' widths. Of the heat in those grains, tunnelling aside, half is carried below 46 cm⁻¹ and nine tenths below 129, and the lowest three branches carry 57%. Tunnelling isn't calculated again for the mean values without four-phonon scattering and with one isotope of each element, but is held at 0.13 W/(m K).", "By the fitted force constants, the lowest optical mode at Γ is 37 cm⁻¹, with 87% of its kinetic energy on Sn and 13% on Se; and the lowest mode of the waves that double the cell, at q = (0, 0, 1/2), is 30 cm⁻¹, moving the atoms mostly along b, with 65% of its kinetic energy on Sn and 35% on Se. Under 40 cm⁻¹ the fit can be off by tens of cm⁻¹, and can hide a weak instability. A mode can be low because its atoms are heavy, so these shares needn't show which atom is held most loosely.", "At 600 K its phonons are strongly damped. Heat then also shifts their frequencies, which is left out, and can change the value by a third or more.", "A separate calculation of its harmonic spectrum, by frozen waves, found no imaginary mode at its own wavevectors.", "The remaining notes are on the crystal's structure and ground state.", "The crystal lies 16 meV per atom above another structure of this formula, one from the Materials Project in space group Pnma.", "In r²SCAN+rVV10, a gap as narrow as this crystal's is often half the real one, or less."]}, "run_times": {"this_property": ["Drawing of randomly displaced supercells: 2 s on 4 vCPUs (AMD EPYC).", "r²SCAN+rVV10 single point, 68 runs: from 7 s (32 atoms, 2×2×2 k-mesh) to 23 s (32 atoms, 3×3×3 k-mesh) on 16 vCPUs (AMD EPYC), summing to 12 min.", "r²SCAN+rVV10 single point, 128 runs: from 11 s (16 atoms, 12 k-points) to 34 s (24 atoms, 12 k-points) on 4 vCPUs, summing to 43 min.", "r²SCAN DFPT permittivity and Born charges with their ground state (4 atoms, 216 k-points, 480-point k-mesh for the density and further k-points of its own for the field's response): 44 s on 16 vCPUs (AMD EPYC).", "phono3py and FourPhonon, phonon Boltzmann transport with three-phonon scattering and randomly sampled four-phonon processes, after a fit of force constants to given forces (4 atoms, 3,757 three-phonon q-points): 6.7 min on 16 vCPUs (AMD EPYC).", "Together these used 8.2 vCPU-hours."]}}